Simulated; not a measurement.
{"formula": "ThGeSe", "space_group": "I4/mmm", "property": "Seebeck coefficient against doping and temperature", "of": {"carriers": "electrons"}, "method": {"name": "Boltzmann equation at a constant relaxation time, on r²SCAN's bands with spin–orbit coupling", "program": "The DFT code and BoltzTraP2 26.3.1", "known_error": "In our tests on six undoped semimetals at 300 K, it had the wrong sign in four, and missed the measured coefficients by 9 to 177 μV/K. In later tests with the DFT code on ScAs and WSi₂, whose bands overlap by over 1 eV, it had the right signs, and missed their small coefficients by up to 7 μV/K. Our only test on a doped crystal whose bands overlap by over 0.1 eV in r²SCAN was Cu₃SbSe₄, which is really a semiconductor, and there it missed measured coefficients by up to 340 μV/K."}, "notes": ["BoltzTraP2 interpolated the bands from 659 k-points that symmetry leaves distinct, and misses further points near the edges by about 9 meV.", "Each mass is that of one parabolic band with as many electrons and the same conductivity or Seebeck coefficient. Those are of the electrons alone, and count the undoped crystal's own among them.", "The values without an axis are for grains of all orientations side by side.", "While one sign of carrier conducts, the coefficient depends on how the relaxation time changes with energy, and not on its length. The second set of values has scattering in proportion to the density of states, which in doped crystals missed measurements by more, nearly always falling short, and sometimes had the wrong sign. Among undoped semimetals it had the measured sign in CoSi, NbP, NbAs, TaAs and ScAs, but on r²SCAN's bands not in Fe₂VAl.", "Doping only moves the Fermi level in the static crystal's bands, which is crude at 10²¹ per cm³. Phonon drag and polarons are left out, and whether the crystal can be so doped or so heated isn't calculated."], "caution": "Some of these results are doubtful; see the notes after them.", "structure": {"cell": {"a": 4.064, "c": 17.623}, "sites": [["Th", "4e", 0, 0, 0.1323], ["Ge", "4c", 0, 0.5, 0], ["Se", "4e", 0, 0, 0.3117]], "relaxed_in": "r²SCAN", "starting_structure": "a calculated one from the Materials Project"}, "values": {"net_doping_per_cm3": [1e+18, 1e+19, 1e+20, 1e+21], "seebeck_coefficient_microvolt_per_K": {"300 K": [46, 46, 46, -59], "600 K": [56, 56, 53, -48], "900 K": [43, 43, 39, -28]}, "seebeck_coefficient_with_scattering_by_density_of_states_microvolt_per_K": {"300 K": [24, 25, 28, -13], "600 K": [40, 40, 39, -14], "900 K": [39, 39, 37, -4]}, "seebeck_coefficient_by_axis_microvolt_per_K": {"a": {"300 K": [47, 47, 48, -61], "600 K": [57, 57, 55, -50], "900 K": [44, 44, 40, -29]}, "c": {"300 K": [4, 4, 6, -13], "600 K": [4, 4, 4, -8], "900 K": [6, 6, 5, -4]}}, "conductivity_over_relaxation_time_1e18_per_ohm_m_s": {"300 K": [210, 210, 190, 150], "600 K": [220, 220, 210, 190], "900 K": [250, 250, 240, 230]}, "conductivity_over_relaxation_time_by_axis_1e18_per_ohm_m_s": {"a": {"300 K": [310, 300, 280, 210], "600 K": [320, 320, 300, 270], "900 K": [360, 360, 350, 330]}, "c": {"300 K": [23, 23, 22, 20], "600 K": [22, 22, 22, 22], "900 K": [22, 22, 22, 22]}}, "undoped_seebeck_coefficient_microvolt_per_K": {"300 K": 46, "600 K": 56, "900 K": 43}, "undoped_seebeck_coefficient_with_scattering_by_density_of_states_microvolt_per_K": {"300 K": 24, "600 K": 40, "900 K": 39}, "undoped_seebeck_coefficient_by_axis_microvolt_per_K": {"a": {"300 K": 47, "600 K": 57, "900 K": 44}, "c": {"300 K": 4, "600 K": 4, "900 K": 6}}, "undoped_conductivity_over_relaxation_time_1e18_per_ohm_m_s": {"300 K": 210, "600 K": 220, "900 K": 250}, "undoped_conductivity_over_relaxation_time_by_axis_1e18_per_ohm_m_s": {"a": {"300 K": 310, "600 K": 320, "900 K": 360}, "c": {"300 K": 23, "600 K": 22, "900 K": 22}}, "undoped_carriers_of_each_sign_per_cm3": {"300 K": 4.2e+20, "600 K": 4.8e+20, "900 K": 5.8e+20}, "fermi_level_above_the_conduction_band_bottom_eV": {"300 K": [0.53, 0.53, 0.55, 0.69], "600 K": [0.54, 0.54, 0.55, 0.68], "900 K": [0.54, 0.54, 0.55, 0.68]}, "conductivity_mass_in_electron_masses": {"300 K": [0.4, 0.4, 0.38, 0.2], "600 K": [0.31, 0.31, 0.3, 0.2], "900 K": [0.26, 0.25, 0.25, 0.2]}, "seebeck_mass_in_electron_masses": {"300 K": [1.0, 1.0, 1.2, 2.7], "600 K": [1.6, 1.6, 1.7, 2.2], "900 K": [1.7, 1.7, 1.7, 1.7]}, "highest_power_factor_over_relaxation_time_1e10_W_per_m_K2_s": {"300 K": 51, "600 K": 44, "900 K": 18}, "doping_at_that_power_factor_per_cm3": {"300 K": 1e+21, "600 K": 1e+21, "900 K": 1e+21}, "seebeck_coefficient_at_that_power_factor_microvolt_per_K": {"300 K": -59, "600 K": -48, "900 K": -28}, "overlap_of_these_bands_eV": 0.66}, "ground_state": {"method": "r²SCAN", "program": "dft", "energy_above_hull_meV_per_atom": 0, "magnetic_order": "none"}, "notes_on_the_results": {"notes": ["The undoped crystal's own electrons and holes change the coefficient by 10 μV/K or more up to 10²¹ per cm³ at 300 K, up to 10²¹ at 600 K and up to 10²¹ at 900 K, and the second set's often at heavier doping and lower temperature too. Those values, of which some even have their sign reversed, hang on the overlap, and on giving electrons and holes the same relaxation time. r²SCAN can close a real gap.", "The bands have an overlap of 0.66 eV, against an overlap of 0.66 eV without spin–orbit coupling. A narrow gap or an overlap can change much with the method, and these results with it. r²SCAN puts empty f bands too low and filled ones too high, so these results would be unreliable if the narrow f bands of Th lay near a band edge, which this calculation doesn't tell.", "Within 0.3 eV of their bottom, the conduction bands have minima at the zone-boundary point k = (0, 0, 1) (one valley). Here k is in the reciprocal axes of the conventional cell. Valleys with a barrier of under 15 meV between them count as one.", "If the real crystal has a gap, even HSE06 may leave it too narrow or closed, since the structure was relaxed without one, which can move the bonds that set it.", "The undoped values hang on the overlap, and the coefficient above all on the assumption that electrons and holes have the same relaxation time.", "The highest power factor is sought among the dopings of 10¹⁷ to 10²¹ per cm³ that give the coefficient the carriers' own sign, and leave the Fermi level within 0.5 eV of the overlap. At 300, 600 and 900 K it is still rising at one of those limits. At 300, 600 and 900 K its coefficient is under 100 μV/K in size, so the carriers' own conduction of heat would leave a poor thermoelectric."]}, "run_times": {"this_property": ["r²SCAN+SOC single point with band energies, 4 runs (6 atoms, 400 k-points): from 12 s (bands at 30 k-points) to 34 s (bands at 257 k-points) on 16 vCPUs (AMD EPYC), summing to 1.7 min.", "BoltzTraP2, band interpolation and Boltzmann transport (6 atoms, 7 bands, 659 irreducible k-points): 19 s on 4 vCPUs (AMD EPYC).", "BoltzTraP2, band interpolation and search for valleys (6 atoms, 7 bands, 659 irreducible k-points): 16 s on 4 vCPUs (AMD EPYC).", "Together these used 29 vCPU-minutes."]}}